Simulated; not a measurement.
{"formula": "Mg2HgCdS4", "space_group": "I-42m", "property": "infrared spectrum", "method": {"name": "r²SCAN, from the harmonic vibrations at Γ and the Born charges", "program": "dft", "known_error": "In our tests of r²SCAN on 200 measured infrared and Raman lines of 41 crystals, half of the frequencies were within 1.6% and nine in ten within 7%, soft ones worst, but no intensity was compared with a measurement."}, "notes": ["By symmetry, the optical modes are 2A1 + 2B1, seen in Raman spectra alone; 4B2 + 6E, seen in both Raman and infrared spectra; and A2, seen in neither.", "Only a few kinds of bond are examined in naming a mode's motion, so it may also stretch others.", "The lines are at their harmonic, transverse frequencies. Stability away from Γ wasn't calculated. Intensities are areas, averaged over directions and for a mole of the formula as it's written. A relative one has the largest as 100, and is null where symmetry forbids the line. Brackets give the direction of the field that is absorbed. Only the main shares of the kinetic energy are given.", "The values leave out spin–orbit coupling.", "The remaining notes are on the crystal's structure and ground state.", "The gap in r²SCAN is typically 20 to 30% too narrow, by our tests."], "caution": "Some of these results are doubtful; see the notes after them.", "values": {"infrared_active_lines": 10, "strongest_line_cm-1": 343, "its_intensity_km_per_mol": 881, "total_intensity_km_per_mol": 2771, "highest_polar_longitudinal_frequency_cm-1": 385, "lines": [{"frequency_cm-1": 46, "symmetry": "B2 (∥ c)", "relative_intensity": 0, "raman_active": true, "kinetic_energy": "Hg 46%, Cd 44%"}, {"frequency_cm-1": 59, "symmetry": "E (⊥ c)", "relative_intensity": 4, "raman_active": true, "kinetic_energy": "Hg 48%, S 27%, Mg 21%"}, {"frequency_cm-1": 88, "symmetry": "E (⊥ c)", "relative_intensity": 1, "raman_active": true, "kinetic_energy": "Cd 58%, S 22%, Mg 15%"}, {"frequency_cm-1": 143, "symmetry": "B1", "relative_intensity": null, "raman_active": true, "kinetic_energy": "Mg 59%, S 41%"}, {"frequency_cm-1": 181, "symmetry": "B2 (∥ c)", "relative_intensity": 20, "raman_active": true, "kinetic_energy": "S 48%, Cd 27%"}, {"frequency_cm-1": 218, "symmetry": "E (⊥ c)", "relative_intensity": 11, "raman_active": true, "kinetic_energy": "S 65%, Mg 27%"}, {"frequency_cm-1": 240, "symmetry": "E (⊥ c)", "relative_intensity": 89, "raman_active": true, "kinetic_energy": "S 77%", "motion": "stretches Cd–S"}, {"frequency_cm-1": 268, "symmetry": "A1", "relative_intensity": null, "raman_active": true, "kinetic_energy": "S 100%"}, {"frequency_cm-1": 273, "symmetry": "A2", "relative_intensity": null, "raman_active": false, "kinetic_energy": "S 100%", "motion": "stretches Mg–S"}, {"frequency_cm-1": 284, "symmetry": "A1", "relative_intensity": null, "raman_active": true, "kinetic_energy": "S 100%"}, {"frequency_cm-1": 287, "symmetry": "B2 (∥ c)", "relative_intensity": 1, "raman_active": true, "kinetic_energy": "S 89%", "motion": "stretches Cd–S"}, {"frequency_cm-1": 319, "symmetry": "B2 (∥ c)", "relative_intensity": 87, "raman_active": true, "kinetic_energy": "Mg 73%, S 27%", "motion": "stretches Mg–S"}, {"frequency_cm-1": 323, "symmetry": "E (⊥ c)", "relative_intensity": 0, "raman_active": true, "kinetic_energy": "Mg 64%, S 36%", "motion": "stretches Mg–S"}, {"frequency_cm-1": 332, "symmetry": "B1", "relative_intensity": null, "raman_active": true, "kinetic_energy": "S 59%, Mg 41%", "motion": "stretches Mg–S"}, {"frequency_cm-1": 343, "symmetry": "E (⊥ c)", "relative_intensity": 100, "raman_active": true, "kinetic_energy": "Mg 53%, S 47%", "motion": "stretches Mg–S"}]}, "structure": {"cell": {"a": 5.799, "c": 11.475}, "sites": [["Mg", "4d", 0, 0.5, 0.25], ["Hg", "2a", 0, 0, 0], ["Cd", "2b", 0, 0, 0.5], ["S", "8i", 0.2479, 0.2479, 0.3673]], "relaxed_in": "r²SCAN", "starting_structure": "a calculated one from the Alexandria database"}, "ground_state": {"method": "r²SCAN", "program": "dft", "energy_above_hull_meV_per_atom": 27, "magnetic_order": "none"}, "notes_on_the_results": {"notes": ["The second strongest line, at 240 cm⁻¹, is 89% as strong as the strongest, so a small error could make them change places.", "The Born charges, as means over directions and each element's atoms, are 1.94 for Mg, 2.42 for Hg, 2.15 for Cd and −2.12 for S."]}, "run_times": {"this_property": ["r²SCAN DFPT Γ-point phonons, permittivity and Born charges with their ground state (8 atoms, 75 k-points, further k-points of its own for the field's response): 22 s on 16 vCPUs (AMD EPYC)."]}}